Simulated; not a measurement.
{"formula": "Ni2InSbO6", "space_group": "R3", "property": "refractive index and optical absorption", "method": {"name": "r²SCAN+U by independent particles, moved to HSE06's gap, without excitons, local fields, phonons or spin–orbit coupling", "program": "dft", "known_error": "We have no test on magnets, and in our tests on 54 other crystals with direct gaps over 1.2 eV, it missed the refractive index measured below the gap by 3% on average."}, "notes": ["In a magnet one shift for all transitions is crude, and those within an ion's own shell, which colour many such crystals, are missing. If p, d or f levels of Sb form a band edge, spin–orbit coupling mixes them, which can brighten a weak or forbidden transition, though not one that parity forbids, and can shrink the spread between polarisations.", "The onsets share the error of HSE06's gap. In our tests on 44 magnetic insulators of 3d metals, HSE06 missed the measured gap, mostly an edge of absorption, by 0.7 eV on average, and was usually too wide.", "The remaining notes are on the crystal's structure and ground state.", "In our tests on oxides of divalent Mn or Ni, the gap in r²SCAN with a U was mostly too narrow, by up to 1.8 eV.", "r²SCAN+U can choose the wrong magnetic order, or give one to a crystal that really has none."], "structure": {"cell": {"a": 5.228, "c": 14.067}, "sites": [["Ni", "3a", 0, 0, 0], ["Ni", "3a", 0, 0, 0.4946], ["In", "3a", 0, 0, 0.2064], ["Sb", "3a", 0, 0, 0.6972], ["O", "9b", 0.0137, 0.7162, 0.6015], ["O", "9b", 0.0254, 0.3468, 0.7625]], "relaxed_in": "r²SCAN+U (U = 2.4 eV on Ni)", "starting_structure": "a calculated one from the Materials Project"}, "values": {"refractive_index_at_long_wavelengths": 2.03, "electronic_permittivity": 4.14, "refractive_index_at_589_nm": 2.09, "refractive_index_at_589_nm_by_polarisation": {"across c": 2.1, "along c": 2.07}, "birefringence_at_long_wavelengths": 0.026, "birefringence_at_589_nm": 0.027, "abbe_number": 26, "onset_of_direct_absorption_at_1_per_μm_eV": 3.6, "onset_above_band_gap_eV": 0.66, "onset_of_direct_absorption_at_10_per_μm_eV": 4.63, "direct_absorption_at_589_nm_per_μm": 0, "efficiency_of_an_ideal_solar_cell_0.5_μm_thick_by_direct_absorption_percent": 1.7}, "ground_state": {"method": "r²SCAN+U", "program": "dft", "energy_above_hull_meV_per_atom": 3, "magnetic_order": "ferrimagnetic"}, "notes_on_the_results": {"notes": ["Every transition is moved up by 0.92 eV, which makes the least direct gap 3.00 eV, as in HSE06. The band gap in HSE06 is 2.95 eV, and without phonons nothing is absorbed between the two.", "The transition across r²SCAN+U's least direct gap, at Γ, is weak: its Kane energy 2|p|²/m is 0.28 eV, as a mean over polarisations (0.42 across c and 0.00 along c). That is summed over the 2 transitions within about 0.03 eV of the lowest. The first transition at that point whose mean Kane energy is 1 eV or more lies 0.72 eV higher.", "Direct absorption that is under 1 per μm, but can still matter in a thick piece, begins at the least direct gap of 3.00 eV.", "Some polarisation reaches 1 per μm at 3.56 eV, and at 3.67 eV all of them do, a spread of 0.10 eV. By axis, it is first reached at 3.56 eV across c and 3.67 eV along c.", "Up to 10 eV, the mean ε₂, smoothed, has peaks of 4.0 at 6.8 eV and 3.2 at 9.5 eV.", "Sunlight (AM1.5G) offers 2.2 mA/cm² above the band gap of 2.95 eV, of which a film 500 nm thick on a mirror, with no reflection at its front, absorbs 0.7. With only the radiative loss of a perfect absorber with that gap, a film's efficiency would be 1.7%.", "The remaining notes are on the crystal's structure and ground state.", "Its opposed Ni moments are equal, as in an antiferromagnet, and it counts as ferrimagnetic only because no symmetry relates their sites."]}, "run_times": {"this_property": ["HSE06 single point with band energies (10 atoms, 4×4×4 k-mesh, bands at 2 k-points, spin-polarised): 2.0 min on 16 vCPUs (AMD EPYC).", "r²SCAN+U single point with independent-particle optics, 2 runs (10 atoms, 7×7×7 k-mesh, spin-polarised): 90 s (1 k-point for the optics, 25 empty bands) and 28 min (37 empty bands) on 4 vCPUs (Intel Xeon).", "Together these used 2.5 vCPU-hours."]}}